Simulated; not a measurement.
{"series": "The hops that limit the travel of guests between the sites in β-Ga2O3, at the charge -1", "what_changes": "the guest", "about": "These values are gathered from the members' own records, and the series may have further members that aren't given here. A pair of members is compared in the methods that have both. The methods disagree on it if two put it in opposite orders, each by more than any stated margin, and it's otherwise too close to tell if one is within that margin. Signs are counted likewise. A percentage is null where the mean size is within the margin. Agreement between methods doesn't show that they're right.", "quantities": [{"quantity": "the migration volume, in Å³", "methods_and_checks": ["Plane-wave PAW DFT, from supercells' stresses, with each method on its own lattice. This kind missed its check against measurements. The main methods missed five measured migration volumes, all small, by 93% of their mean size on average. Only one was in a host with a gap, germanium, where r²SCAN has the right sign but over twice the size. No saddle's anisotropy was checked. A migration volume can depend on the supercell's size, mostly in oxides and Ge. In r²SCAN a larger supercell changed 13 of 77 migration volumes by over 10% and 0.5 Å³, with a median of 19% among those. Ten of them were among the 32 in oxides, and two among the five in Ge."], "members": [{"member": "an interstitial Cl", "r²SCAN": 0.0, "HSE06": 0.0, "PBEsol": 0.0}, {"member": "an interstitial F"}]}]}